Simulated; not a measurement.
{"formula": "Hf2Pd3Au3", "space_group": "R32", "property": "plasma frequency and Fermi velocity", "method": {"name": "r²SCAN", "program": "The DFT code and BoltzTraP2 26.3.1", "known_error": "In our tests on 28 metals, its plasma frequencies missed the measured ones by 13% in the median and were mostly too high, most of all in the magnets Fe and FeSn, at 1.7 and 2.6 times the measured."}, "notes": ["BoltzTraP2 interpolated the bands from 170 irreducible k-points. The sums over the Fermi surface are at 300 K, without spin–orbit coupling. The plasma frequency is Drude's, unscreened. All electrons are taken to have one mean free path λ, which isn't calculated. Correlations that make electrons heavier are left out."], "values": {"plasma_frequency_eV": 4.06, "rms_fermi_velocity_1e5_m_per_s": 5.04, "resistivity_times_mean_free_path_1e-16_ohm_m2": 16.6, "lowest_plasma_frequency_eV": 4.04, "highest_plasma_frequency_eV": 4.12, "resistivity_times_mean_free_path_along_best_axis_1e-16_ohm_m2": 16.2, "resistivity_times_mean_free_path_along_worst_axis_1e-16_ohm_m2": 16.8}, "structure": {"cell": {"a": 7.319, "c": 8.9}, "sites": [["Hf", "6c", 0, 0, 0.2467], ["Pd", "9d", 0.2504, 0, 0], ["Au", "9e", 0.7473, 0, 0.5]], "relaxed_in": "r²SCAN", "starting_structure": "a calculated one from the Alexandria database"}, "ground_state": {"method": "r²SCAN", "program": "dft", "energy_above_hull_meV_per_atom": 50, "magnetic_order": "none"}, "notes_on_the_results": {"notes": ["The plasma frequency is 4.04 eV in the ab plane and 4.12 along c, with a root mean square of 4.06. On their own k-mesh, these sums have 0.43 states per eV and atom at the Fermi level.", "The resistivity times λ is 16.8 × 10⁻¹⁶ Ω m² in the ab plane and 16.2 along c, with a harmonic mean of 16.6."]}, "run_times": {"this_property": ["r²SCAN single point with band energies (8 atoms, 500 k-points, bands at 85 k-points): 58 s on 4 vCPUs (Intel Xeon).", "r²SCAN single point with band energies, 2 runs (8 atoms, 500 k-points): 30 s (bands at 170 k-points) and 47 s (bands at 320 k-points) on 16 vCPUs (Intel Xeon).", "BoltzTraP2, band interpolation and Boltzmann transport, 2 runs (8 atoms): 5 s (4 bands, 85 irreducible k-points) and 8 s (5 bands, 170 irreducible k-points) on 4 vCPUs (AMD EPYC).", "Together these used 25 vCPU-minutes."]}}